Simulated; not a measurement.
{"formula": "Ca2WN3", "space_group": "P-1", "property": "spin–orbit splittings at the band edges", "method": {"name": "r²SCAN with spin–orbit coupling", "program": "dft", "known_error": "In our tests on 11 semiconductors with no atom heavier than tellurium, r²SCAN's split-off energies were typically 5% under the measured ones (in Carrier and Wei, arXiv:cond-mat/0403409), while its gaps are usually too narrow, and its spin splittings have had only one test against measurement (Sakano et al., arXiv:1205.3005)."}, "notes": ["The bands, and so the gap, were made self-consistent with spin–orbit coupling, with no atom moved.", "The crystal has an inversion, which with time reversal keeps every level twofold, so no band's spins are split.", "Coordinates of k are in the reciprocal axes of the conventional cell.", "The remaining notes are on the crystal's structure and ground state.", "The gap in r²SCAN is typically 20 to 30% too narrow, by our tests."], "values": {"r²SCAN_gap_without_the_coupling_eV": 1.16, "r²SCAN_gap_with_the_coupling_eV": 1.17, "valence_top_at": "near k = (0.02, −0.35, 0.44)", "conduction_bottom_at": "near k = (0.07, −0.3, 0.2)", "valence_spin_splitting_meV": 0, "valence_spin_splitting_coefficient_α_eV_Å": 0, "conduction_spin_splitting_meV": 0, "conduction_spin_splitting_coefficient_α_eV_Å": 0}, "structure": {"cell": {"a": 5.725, "b": 5.878, "c": 6.563, "alpha": 73.29, "beta": 69.71, "gamma": 63.51}, "sites": [["Ca", "2i", 0.0854, 0.195, 0.1843], ["Ca", "2i", 0.3549, 0.5631, 0.279], ["W", "2i", 0.3395, 0.0656, 0.6982], ["N", "2i", 0.0691, 0.3751, 0.7693], ["N", "2i", 0.3168, 0.8863, 0.4863], ["N", "2i", 0.4191, 0.82, 0.9334]], "relaxed_in": "r²SCAN", "starting_structure": "a guess, made by putting other elements into another crystal's structure, and relaxing or resizing it with learned potentials"}, "ground_state": {"method": "r²SCAN", "program": "dft", "energy_above_hull_meV_per_atom": 99, "magnetic_order": "none"}, "notes_on_the_results": {"notes": ["Without the coupling, neither edge is a threefold level that lies clear of the other bands, so no split-off energy is given."]}, "run_times": {"this_property": ["r²SCAN+SOC single point with band energies (12 atoms, 48 k-points, with a search for the band edges over many further k-points): 10 s on 16 vCPUs (AMD EPYC)."]}}